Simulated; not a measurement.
{"formula": "Cs2ZrO3", "space_group": "Cmcm", "property": "dielectric response", "method": {"name": "r²SCAN perturbation theory, at 0 K", "program": "dft", "known_error": "In our tests against measurements, in r²SCAN, electronic permittivities under 5, in transition metals' compounds, were typically 10% off (4 crystals), and static ones under 20 were 4% off (85, mostly measured at room temperature)."}, "notes": ["The indices and the reflectance, at normal incidence, hold well below the gap and above the vibrations, and the polarisability is by Clausius and Mossotti's relation. A single permittivity is a mean over directions, and the single index and the reflectance follow from the mean electronic permittivity. The principal indices are listed lowest first, and the birefringence is their spread.", "Tensors have x along a and y in the plane of a and b, and a Born tensor is that of the atom at its site's listed position, with a row for each direction of the field. An element's sites are numbered in the structure's order.", "The listed frequencies are harmonic, at Γ and transverse, with each degenerate set given once. Stability away from Γ wasn't calculated.", "The remaining notes are on the crystal's structure and ground state.", "The gap in r²SCAN is typically 20 to 30% too narrow, by our tests."], "values": {"static_permittivity": 13.6, "electronic_permittivity": 3.33, "ionic_permittivity": 10.3, "refractive_index": 1.83, "principal_refractive_indices": [1.787, 1.836, 1.852], "birefringence": 0.065, "reflectance_below_the_gap": 0.085, "electronic_polarisability_Å3_per_formula_unit": 13.6, "static_permittivity_tensor": [[9.65, 0, 0], [0, 9.11, 0], [0, 0, 22.1]], "electronic_permittivity_tensor": [[3.19, 0, 0], [0, 3.37, 0], [0, 0, 3.43]], "born_charges_e": [{"site": "Cs", "mean": 1.38, "tensor": [[1.43, -0.18, 0], [-0.11, 1.49, 0], [0, 0, 1.21]]}, {"site": "Zr", "mean": 3.86, "tensor": [[3.12, 0, 0], [0, 3.39, 0], [0, 0, 5.08]]}, {"site": "O1", "mean": -2.08, "tensor": [[-1.44, 0, 0], [0, -3.38, 0], [0, 0, -1.42]]}, {"site": "O2", "mean": -2.27, "tensor": [[-2.27, 0, 0], [0, -1.5, -0.52], [0, -0.73, -3.04]]}], "infrared_active_frequencies_cm-1": [45, 73, 75, 104, 105, 115, 212, 275, 332, 356, 468, 594, 679], "permittivity_that_each_adds": [4.6, 0.36, 0.46, 1.05, 1.29, 0.03, 0.08, 0.11, 0.07, 1.5, 0.43, 0.26, 0.08], "other_optical_frequencies_cm-1": [48, 55, 68, 70, 76, 86, 89, 95, 134, 171, 173, 198, 275, 331, 389, 422, 455, 508, 554, 703], "highest_polar_longitudinal_frequency_cm-1": 725}, "structure": {"cell": {"a": 11.35, "b": 7.73, "c": 5.954}, "sites": [["Cs", "8g", 0.1632, 0.1459, 0.25], ["Zr", "4c", 0, 0.5833, 0.25], ["O", "4c", 0, 0.8313, 0.25], ["O", "8e", 0.3824, 0, 0]], "relaxed_in": "r²SCAN", "starting_structure": "a calculated one from the Materials Project"}, "ground_state": {"method": "r²SCAN", "program": "dft", "energy_above_hull_meV_per_atom": 0, "magnetic_order": "none"}, "notes_on_the_results": {"notes": ["Of the 10.3 that the ions add to the mean permittivity, 4.60 comes from the vibration at 45 cm⁻¹ (kinetic energy 39% O, 32% Zr and 30% Cs), 1.50 from that at 356 cm⁻¹ (78% O and 22% Zr) and 1.29 from that at 105 cm⁻¹ (49% Cs, 26% Zr and 24% O). The polar vibrations' mean frequency, weighted by what each adds and taken over inverse squares, is 62 cm⁻¹.", "The lowest optical vibration's kinetic energy is 39% O, 32% Zr and 30% Cs, and the highest one's 89% O and 11% Zr.", "The structure's symmetry forbids piezoelectricity."]}, "run_times": {"this_property": ["r²SCAN DFPT Γ-point phonons, permittivity and Born charges with their ground state (12 atoms, 36 k-points, further k-points of its own for the field's response): 18 s on 16 vCPUs (AMD EPYC)."]}}